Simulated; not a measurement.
{"formula": "CuNiF5", "space_group": "P-1", "property": "refractive index and optical absorption", "method": {"name": "r²SCAN+U by independent particles, moved to HSE06's gap, without excitons, local fields, phonons or spin–orbit coupling", "program": "dft"}, "notes": ["Those differ slightly, which adds to the error of any difference between the runs, and can by itself fail a check.", "HSE06 can hold up moments and open a false gap in a compound that is really a metal, as many with one d electron or a mixed valence are.", "The remaining notes are on the crystal's structure and ground state.", "In our tests on five chlorides and bromides, the gap in r²SCAN with a U was up to 1.5 eV too narrow. We have tested no fluoride, whose gap may be several eV too narrow.", "r²SCAN+U can choose the wrong magnetic order, or give one to a crystal that really has none."], "caution": "Some of these results are doubtful; see the notes after them.", "structure": {"cell": {"a": 3.788, "b": 4.769, "c": 5.129, "alpha": 92.65, "beta": 102.57, "gamma": 107.26}, "sites": [["Cu", "1a", 0, 0, 0], ["Ni", "1g", 0, 0.5, 0.5], ["F", "1h", 0.5, 0.5, 0.5], ["F", "2i", 0.0967, 0.8545, 0.308], ["F", "2i", 0.2081, 0.7606, 0.853]], "relaxed_in": "r²SCAN+U (U = 2.4 eV on Ni)", "starting_structure": "a calculated one, made by putting other elements into a structure from the Materials Project or the Crystallography Open Database and relaxing it with the learned potential PET-OMat"}, "values": {"refractive_index_at_589_nm": null, "onset_of_direct_absorption_at_1_per_μm_eV": null}, "ground_state": {"method": "r²SCAN+U", "program": "dft", "energy_above_hull_meV_per_atom": 102, "magnetic_order": "antiferromagnetic", "kind_of_order_is_decided_in_this_method": false}, "notes_on_the_results": {"notes": ["The unshifted direct gap is under 0.15 eV. The dipoles grow as one over that gap, and a shift doesn't shrink them, so the absorption near the edge can be far too high. So none of the figures in these notes is given as a value.", "Optical spectrum by independent particles, in the DFT code with r²SCAN+U, without excitons, local fields, phonons or spin–orbit coupling. Every transition is moved up by 0.61 eV, which makes the least direct gap 0.72 eV, as in HSE06. That is also its band gap.", "The transition across r²SCAN+U's least direct gap is weak: its Kane energy 2|p|²/m is 0.35 eV, as a mean over polarisations. No transition at that point up to 3.0 eV higher has a mean Kane energy of 1 eV. But absorption is strong just above that gap, from transitions at other k-points, so this one doesn't describe the edge, which is given no Kane energy.", "Averaged over polarisations, absorption reaches 1 per μm (10⁴ cm⁻¹) at 0.72 eV, which is at the band gap of 0.72 eV, and 10 per μm at 0.77 eV. At 589 nm (2.10 eV) it is 30 per μm.", "Some polarisation reaches 1 per μm at 0.72 eV, and at 0.95 eV all of them do, a spread of 0.23 eV. The first polarisation lies at 41° from b and the last at 51° from a, 88° apart.", "Up to 8 eV, the mean ε₂ has peaks of 11 at 0.9 eV, 6.5 at 2.2 eV and 2.4 at 6.1 eV.", "With the ions held, the mean permittivity is 8.40 in the static limit, for a long-wave index of 2.90 and a birefringence of 1.998. At 589 nm the mean refractive index is 2.73 (1.16 nearly perpendicular to the bc plane, 2.28 at 42° from b and 4.01 at 39° from c), with a birefringence of 2.856. That photon's energy lies above the direct gap, so the index there is the real part of a complex one, and can change fast with the wavelength. The mean index doesn't rise from 656 nm to 486, where it is 1.90 and 0.96, so it has no Abbe number.", "Sunlight (AM1.5G) offers 59.5 mA/cm² above the band gap of 0.72 eV, of which a film 500 nm thick on a mirror, with no reflection at its front, absorbs 59.5. With only the radiative loss of a perfect absorber with that gap, the film's efficiency would be 24.3%.", "The shift exceeds the gap that it corrects, so the strength of the absorption near the edge is uncertain. In a magnet one shift for all transitions is crude, and those within an ion's own shell, which colour many such crystals, are missing.", "The remaining notes are on the crystal's structure and ground state.", "The magnetic order is undecided, since the lowest states are too close to rank with confidence."], "on_the_method": {"known_error": "Our tests don't cover a spectrum that fails its checks."}}, "run_times": {"this_property": ["HSE06 single point with band energies, 2 runs (14 atoms, 48 k-points, spin-polarised): 38 s (bands at 7 k-points) and 41 s (bands at 4 k-points) on 16 vCPUs (AMD EPYC).", "PBEsol+U single point, 2 runs (14 atoms, 16 k-points, spin-polarised): 7 to 9 s each on 4 vCPUs (AMD EPYC).", "PBEsol+U search for the lowest filling of the orbitals (14 atoms, 16 k-points, spin-polarised, light settings): 2.6 min on 4 vCPUs (AMD EPYC).", "HSE06 single point with band energies (14 atoms, 48 k-points, bands at 4 k-points, spin-polarised): 5.2 min on 16 vCPUs (AMD EPYC).", "r²SCAN+U single point with independent-particle optics, 2 runs (14 atoms, 672 k-points, spin-polarised): 2.1 min (1 k-point for the optics, 27 empty bands) and 75 min (49 empty bands) on 16 vCPUs (AMD EPYC).", "Together these used 22 vCPU-hours."]}}